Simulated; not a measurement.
{"formula": "Hg2OCl", "space_group": "C2/c", "property": "Raman spectrum", "method": {"name": "harmonic modes at Γ, from force constants, Born charges and Raman tensors by perturbation theory in r²SCAN, with Placzek's formula for a powder's areas at 532 nm and 300 K, off resonance", "program": "The DFT code, with our own scripts for the modes, their symmetries and their areas", "known_error": "In our tests on 40 insulators, half of 110 measured Raman lines were met within 1.4%, and nine in ten within 7%; the line of largest area was the one that is measured strongest in 8 of 10 crystals (whose spectra we took from memory), and no efficiency was set against a measured one."}, "notes": ["Strongest means of largest area. Widths aren't calculated, and a narrow line may stand taller.", "Only a few kinds of bond are examined in naming a mode's motion, so it may also stretch others.", "The values leave out spin–orbit coupling.", "The remaining notes are on the crystal's structure and ground state.", "The gap in r²SCAN is typically 20 to 30% too narrow, by our tests."], "caution": "Some of these results are doubtful; see the notes after them.", "values": {"lines_allowed_by_symmetry": 21, "strongest_line_cm-1": 153, "strongest_line_percent_of_area": 30, "strongest_line_efficiency_1e-9_per_cm_per_sr": 1600, "total_efficiency_1e-9_per_cm_per_sr": 5500, "lines": [{"frequency_cm-1": 37, "symmetry": "Bg", "area_percent_of_strongest": null, "kinetic_energy_and_motion": "Hg 97%"}, {"frequency_cm-1": 41, "symmetry": "Ag", "area_percent_of_strongest": null, "kinetic_energy_and_motion": "Hg 97%"}, {"frequency_cm-1": 46, "symmetry": "Bg", "area_percent_of_strongest": null, "kinetic_energy_and_motion": "Hg 98%"}, {"frequency_cm-1": 54, "symmetry": "Ag", "area_percent_of_strongest": 39, "kinetic_energy_and_motion": "Hg 95%"}, {"frequency_cm-1": 62, "symmetry": "Bg", "area_percent_of_strongest": 8, "kinetic_energy_and_motion": "Hg 91%"}, {"frequency_cm-1": 76, "symmetry": "Ag", "area_percent_of_strongest": 10, "kinetic_energy_and_motion": "Cl 96%"}, {"frequency_cm-1": 91, "symmetry": "Bg", "area_percent_of_strongest": 7, "kinetic_energy_and_motion": "Hg 91%"}, {"frequency_cm-1": 99, "symmetry": "Ag", "area_percent_of_strongest": 58, "kinetic_energy_and_motion": "Hg 86%"}, {"frequency_cm-1": 101, "symmetry": "Bg", "area_percent_of_strongest": 8, "kinetic_energy_and_motion": "Cl 81%, Hg 18%"}, {"frequency_cm-1": 109, "symmetry": "Bg", "area_percent_of_strongest": 9, "kinetic_energy_and_motion": "Hg 84%"}, {"frequency_cm-1": 153, "symmetry": "Ag", "area_percent_of_strongest": 100, "kinetic_energy_and_motion": "Hg 68%, Cl 27%"}, {"frequency_cm-1": 164, "symmetry": "Bg", "area_percent_of_strongest": "<1", "kinetic_energy_and_motion": "Cl 91%"}, {"frequency_cm-1": 168, "symmetry": "Ag", "area_percent_of_strongest": 14, "kinetic_energy_and_motion": "Cl 86%"}, {"frequency_cm-1": 186, "symmetry": "Bg", "area_percent_of_strongest": 3, "kinetic_energy_and_motion": "Cl 94%"}, {"frequency_cm-1": 200, "symmetry": "Ag", "area_percent_of_strongest": 43, "kinetic_energy_and_motion": "Cl 70%, Hg 28%"}, {"frequency_cm-1": 262, "symmetry": "Bg", "area_percent_of_strongest": "<1", "kinetic_energy_and_motion": "O 95%"}, {"frequency_cm-1": 273, "symmetry": "Ag", "area_percent_of_strongest": 24, "kinetic_energy_and_motion": "O 94%"}, {"frequency_cm-1": 353, "symmetry": "Bg", "area_percent_of_strongest": "<1", "kinetic_energy_and_motion": "O 94%; stretches Hg–O"}, {"frequency_cm-1": 362, "symmetry": "Ag", "area_percent_of_strongest": 7, "kinetic_energy_and_motion": "O 96%; stretches Hg–O"}, {"frequency_cm-1": 523, "symmetry": "Bg", "area_percent_of_strongest": "<1", "kinetic_energy_and_motion": "O 99%; stretches Hg–O"}, {"frequency_cm-1": 528, "symmetry": "Ag", "area_percent_of_strongest": 4, "kinetic_energy_and_motion": "O 99%; stretches Hg–O"}], "optical_modes_by_where_symmetry_allows_them": {"Raman": "10Ag + 11Bg", "infrared": "12Au + 12Bu"}, "mean_electronic_permittivity": 6.13}, "structure": {"cell": {"a": 12.034, "b": 5.957, "c": 9.612, "beta": 105.44}, "sites": [["Hg", "4c", 0.25, 0.25, 0], ["Hg", "4e", 0, 0.5907, 0.25], ["Hg", "8f", 0.0493, 0.1928, 0.3956], ["O", "8f", 0.0792, 0.1769, 0.9385], ["Cl", "8f", 0.1924, 0.2882, 0.6435]], "relaxed_in": "r²SCAN", "starting_structure": "a measured one from the Crystallography Open Database"}, "ground_state": {"method": "r²SCAN", "program": "dft", "energy_above_hull_meV_per_atom": 4, "magnetic_order": "none"}, "notes_on_the_results": {"notes": ["Its lines under 50 cm⁻¹ aren't counted among the strongest, in the shares or in the efficiencies. They lie close to the laser's own line, and their areas go nearly as the inverse square of an unsure frequency. As calculated, and in percent of the strongest line above 50 cm⁻¹, those areas are 11 at 37, 60 at 41 and under 1 at 46 cm⁻¹.", "In the vibration at 153 cm⁻¹, with the largest move of an atom taken as 0.1 Å, the first-order changes of length include 0.00 to +0.02 Å for Hg–O (2.03 to 2.28 Å long, and changing most at 2.28), −0.07 to −0.04 Å for Hg–Cl (2.60 to 2.86 Å long, and changing most at 2.60) and −0.10 to −0.06 Å for Hg–Hg (2.73 to 2.74 Å long).", "For the three strongest lines above 50 cm⁻¹, the sites with at least 15% of the kinetic energy are: Hg3 (38%), Hg2 (30%) and Cl (27%) in the Ag line at 153 cm⁻¹; Hg3 (65%) and Hg2 (22%) in the Ag line at 99 cm⁻¹; Cl (70%) and Hg3 (25%) in the Ag line at 200 cm⁻¹. An element's sites are numbered in the structure's order.", "With a least direct gap of only 2.17 eV in r²SCAN, the Raman strengths are rough, and in our test a gap of 1.2 eV gave ZnO the wrong strongest line. They grow fast as a gap narrows, so any error in the gap shows in them, and a laser of 2.33 eV that is near the real gap, or above it, gives other strengths, by resonance.", "A separate calculation of its harmonic spectrum, by frozen waves, found no imaginary mode at its own wavevectors.", "The remaining notes are on the crystal's structure and ground state.", "Only estimates put some other structures of this formula higher, so one may still be lower. They rest partly on a stored DFT result in the DFT code's r²SCAN+rVV10, shifted by a fit to the scale of the DFT code's r²SCAN, and partly on a structure that a learned potential relaxed, and DFT didn't."]}, "run_times": {"this_property": ["r²SCAN DFPT Γ-point phonons, permittivity and Born charges with their ground state (16 atoms, 50 k-points, further k-points of its own for the field's response): 1.9 min on 16 vCPUs (Intel Xeon).", "r²SCAN DFPT Raman tensors and χ⁽²⁾ with their ground state (16 atoms, 48 k-points, 144-point k-mesh for the density and further k-points of its own for the field's response): 6.2 min on 16 vCPUs (Intel Xeon).", "Together these used 2.2 vCPU-hours."]}}